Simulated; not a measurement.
{"film": "amorphous Ga–Zn oxide (Ga:Zn = 2:1)", "defect": "an oxygen vacancy", "method": "Plane-wave PAW DFT in VASP 6.6.1, with the potentials In_d, Ga_d_GW, Zn, O and H, at 450 eV, in a periodic amorphous cell of about 72 metal atoms, made self-consistent at the one k-point (¼, ¼, ¼). Each run begins with a rough one in PBEsol, which in a charged cell gives a BRMIX warning, as it starts from neutral atoms. Every run is a single point at a structure that r²SCAN relaxed in our DFT code, in a cell that a learned potential had quenched. A defect's structure is a minimum from a search about one site. It needn't be the lowest there, nor its charge the stable one. The cell has one defect for about 100 O, and a uniform background cancels any charge. Its O are matched to the perfect film's by the least movement, which also names any vacant site, and a distance from the defect is from the nearest of that site and its H. r²SCAN and LAK are meta-GGAs, and HSE06 is a screened hybrid. A hyperfine coupling, as ESR or ENDOR sees it, is between the cell's one unpaired electron and a nucleus, with the atoms at rest, scalar relativity and no spin–orbit coupling. It has an isotropic (Fermi contact) part and a dipolar one, and its principal values include both. The core's polarisation is included for O, and left out for the metals. The nuclear g-factors are 5.586 for ¹H, −0.758 for ¹⁷O, 1.231 for ¹¹⁵In, 1.344 for ⁶⁹Ga and 0.350 for ⁶⁷Zn, from PySCF's table. An atom's spin is that within its own sphere, so the atoms' spins add up to less than one, and H's small sphere holds only about 37% of a neutral H atom's. The spread is the share of the atoms over which the spin lies, by the participation ratio of their spins' sizes. The pattern's standard deviation is that in field of all the ESR lines together, resolved splittings included, from the couplings of all the cell's In, Ga and H, taken as those isotopes, over all directions, at a g of 2 and in a much greater field. It isn't one line's width, and where one nucleus gives most of it, ESR may see separate lines. In, Ga and Zn count as bonded to O within 2.65, 2.35 and 2.5 Å, and to H within 2.45, 2.2 and 2.25, and H to O within 1.3.", "film's_making": "The film is modelled by 8 cubic, periodic and stoichiometric cells of 168 atoms, with no surface and no hydrogen of their own. A learned potential cooled each from a melt, at 10 K/ps from 1,900 to 700 K, at no pressure. r²SCAN relaxed the cells to zero pressure, though a cube keeps a shear stress of about 1 GPa, and aged them: it put a vacancy (neutral, and +2) or a proton at each O, or a hydride beside each metal atom, relaxed, undid that and relaxed again, and kept any form that was over 0.04 eV lower with no O–O or metal–metal bond. A wider search can still find lower ones. A sputtered or ALD film isn't made so, and its structure may differ.", "known_errors": "Such a form is almost never the stable one, and many sites have none. Of about 2,100, 99% lay over the mean of the two neighbouring charges in HSE06, and a neutral H atom by 1.7 to 3.2 eV. In eight small radicals in r²SCAN, each element's largest principal values were on average within 3% of those of PySCF with all electrons. In another, whose spin lies in a p orbital of O, r²SCAN's isotropic part there was 50% too large, and HSE06's 4%. At a Zn with spin in its d shell, the core's term that is left out can exceed the isotropic coupling. In six defects' cells in r²SCAN, four k-points moved the largest isotropic coupling by at most 3%, though in three the gap closed, so a larger cell, which wasn't tried, might not hold the electron so. LAK's and HSE06's values are at r²SCAN's structure, and would differ at their own. No second code has repeated a film.", "lab_check": "Against the largest principal values at ten nuclei, of interstitial Zn in ZnSe, H in CaF₂, muonium in MgO and the radicals ZnH, GaO and InO, HSE06's median miss was 5%, with eight within 30%, which passes our bars of 15% and three quarters. r²SCAN's was 5%, and LAK's 6%. But the only Ga and In among them, in GaO and InO, were 46 and 68% too small in HSE06, 30 and 44% in r²SCAN, and 10 and 12% in LAK. We found no measured coupling of a vacancy, or in a film.", "series": "Hyperfine couplings: oxygen vacancies in amorphous Ga–Zn oxide (Ga:Zn = 2:1)", "cell": {"name": "cell 6, site 94", "atoms_with_no_defect": "Ga48 Zn24 O96", "side_Å": 12.84, "film's_density_g/cm³": 5.08}, "charge": "+1", "metals_about_the_vacant_site_in_the_perfect_film": "Ga2Zn", "atoms_within_4_Å_of_the_defect_or_described_below,_by_their_numbers_in_this_cell,_xyz_in_Å": "the vacant site: 0.00 0.00 0.00; Zn 62: 1.35 -1.12 0.80; Ga 21: 1.38 0.55 -1.45; Ga 46: -2.30 0.17 0.27; O 162: -0.10 -1.85 1.93; O 145: -1.85 2.10 -0.20; O 106: 0.40 -0.09 -2.91; O 110: -2.44 -1.67 0.30; O 142: 0.99 2.37 -1.53; O 74: 1.86 -2.44 -0.46; O 127: 2.49 -0.20 2.07; O 103: -2.97 0.23 -1.44; O 154: -2.74 0.88 1.91; Ga 19: -1.47 -2.92 1.33; O 123: 3.17 0.24 -1.77; Zn 61: -0.59 3.51 -1.19; Zn 67: 0.43 -3.58 -1.17; Zn 52: -1.36 -1.56 -3.26; O 117: -0.73 3.12 2.15; Ga 23: -2.40 2.68 1.50; O 105: -0.14 0.34 3.92; Ga 20: -0.59 1.41 -3.66; Ga 45: 2.93 1.61 2.13; Ga 42: 0.27 -1.49 3.68; O 84: 3.27 2.24 0.47; Ga 36: 1.87 3.36 -2.88; Ga 25: 3.57 -3.00 -0.63", "electrons": "one more than O²⁻, OH⁻, H⁻ and H₂ need", "spin's_spread": {"r²SCAN": 0.042, "LAK": 0.043, "HSE06": 0.036}, "atom_with_the_most_spin_in_its_sphere": {"r²SCAN": "Ga 21", "LAK": "Ga 21", "HSE06": "Ga 21"}, "nuclei,_which_are_any_H_and_the_atoms_with_the_most_spin_or_contact_density": [{"nucleus": "⁶⁹Ga of atom 21", "neighbours": "O at 1.84, 1.87 and 1.88 Å; nearest metal Zn at 2.80 Å", "from_the_defect_Å": 2.07, "in_the_perfect_film": "O at 1.83, 1.84, 1.86 and 1.89 Å; nearest metal Zn at 2.96 Å", "moved_from_there_Å": 0.33, "spin_in_s,_p_and_d": {"r²SCAN": "0.078 0.102 0.009", "LAK": "0.080 0.099 0.008", "HSE06": "0.083 0.108 0.011"}, "isotropic_coupling_MHz": {"r²SCAN": 1483, "LAK": 1524, "HSE06": 1554}, "principal_values_MHz": {"r²SCAN": [1415, 1416, 1618], "LAK": [1452, 1453, 1666], "HSE06": [1483, 1484, 1697]}}, {"nucleus": "⁶⁷Zn of atom 62", "from_the_defect_Å": 1.93, "moved_from_there_Å": 0.2, "spin_in_s,_p_and_d": {"r²SCAN": "0.028 0.041 0.020", "LAK": "0.027 0.041 0.019", "HSE06": "0.030 0.043 0.017"}, "isotropic_coupling_MHz": {"r²SCAN": 122, "LAK": 113, "HSE06": 126}, "principal_values_MHz": {"r²SCAN": [110, 116, 141], "LAK": [100, 105, 132], "HSE06": [114, 119, 144]}}, {"nucleus": "¹⁷O of atom 123", "neighbours_(and_how_many_O_each_metal_has)": "Ga at 1.84 Å (4 O), Ga at 1.84 Å (3 O), Zn at 2.24 Å (6 O)", "from_the_defect_Å": 3.64, "in_the_perfect_film": "Ga at 1.80 Å (4 O), Ga at 1.83 Å (4 O)", "moved_from_there_Å": 0.66, "spin_in_s,_p_and_d": {"r²SCAN": "0.003 0.058 0.000", "LAK": "0.003 0.059 0.000", "HSE06": "0.003 0.057 0.000"}, "isotropic_coupling_MHz": {"r²SCAN": -26.8, "LAK": -29.5, "HSE06": -26.5}, "principal_values_MHz": {"r²SCAN": [-14.7, -15.4, -50.4], "LAK": [-18.1, -18.8, -51.6], "HSE06": [-14.5, -15.2, -49.8]}}, {"nucleus": "¹⁷O of atom 74", "neighbours_(and_how_many_O_each_metal_has)": "Ga at 1.81 Å (4 O), Zn at 1.89 Å (3 O), Zn at 1.96 Å (4 O)", "from_the_defect_Å": 3.1, "in_the_perfect_film": "Ga at 1.80 Å (4 O), Zn at 1.91 Å (4 O), Zn at 1.94 Å (4 O)", "moved_from_there_Å": 0.26, "spin_in_s,_p_and_d": {"r²SCAN": "0.006 0.052 0.000", "LAK": "0.006 0.053 0.000", "HSE06": "0.006 0.047 0.000"}, "isotropic_coupling_MHz": {"r²SCAN": -53.7, "LAK": -55.6, "HSE06": -51.9}, "principal_values_MHz": {"r²SCAN": [-43.3, -43.6, -74.2], "LAK": [-45.8, -46.1, -75.0], "HSE06": [-42.2, -42.4, -71.0]}}, {"nucleus": "⁶⁹Ga of atom 36", "neighbours": "O at 1.86, 1.89, 1.95, 1.95 and 1.99 Å; nearest metal Ga at 2.81 Å", "from_the_defect_Å": 4.81, "in_the_perfect_film": "O at 1.86, 1.87, 1.95, 1.96 and 1.97 Å; nearest metal Ga at 2.79 Å", "moved_from_there_Å": 0.03, "spin_in_s,_p_and_d": {"r²SCAN": "0.002 0.003 0.001", "LAK": "0.002 0.003 0.001", "HSE06": "0.002 0.002 0.001"}, "isotropic_coupling_MHz": {"r²SCAN": 40.5, "LAK": 39.6, "HSE06": 35.2}, "principal_values_MHz": {"r²SCAN": [38.0, 38.3, 45.1], "LAK": [36.9, 37.2, 44.8], "HSE06": [32.9, 33.1, 39.6]}}, {"nucleus": "⁶⁹Ga of atom 25", "neighbours": "O at 1.81, 1.84, 1.87 and 1.91 Å; nearest metal Zn at 2.77 Å", "from_the_defect_Å": 4.71, "in_the_perfect_film": "O at 1.80, 1.84, 1.88 and 1.92 Å; nearest metal Zn at 2.80 Å", "moved_from_there_Å": 0.06, "spin_in_s,_p_and_d": {"r²SCAN": "0.002 0.002 0.001", "LAK": "0.002 0.002 0.001", "HSE06": "0.002 0.002 0.001"}, "isotropic_coupling_MHz": {"r²SCAN": 37.2, "LAK": 33.7, "HSE06": 31.8}, "principal_values_MHz": {"r²SCAN": [34.9, 35.3, 41.4], "LAK": [31.4, 31.7, 38.1], "HSE06": [29.7, 30.1, 35.6]}}], "ESR_pattern's_standard_deviation_mT": {"whole": {"r²SCAN": 59.4, "LAK": 61.0, "HSE06": 62.3}, "without_the_nucleus_that_adds_most": {"r²SCAN": 2.8, "LAK": 2.6, "HSE06": 2.4}}, "run_times": ["r²SCAN single point with spin, and hyperfine couplings, in VASP (167 atoms): 1,514 s on 16 vCPUs (AMD EPYC).", "LAK single point with spin, and hyperfine couplings, in VASP (167 atoms): 1,504 s on 16 vCPUs (Intel Xeon).", "HSE06 single point with spin, and hyperfine couplings, in VASP (167 atoms): 3,497 s on 32 vCPUs (Intel Xeon)."]}